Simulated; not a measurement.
{"material": "amorphous Ga₀.₈Zr₀.₂O₁.₆ on 4H-SiC", "family": "amorphous insulators on GaN and silicon carbide", "design": {"channel": "4H-SiC", "host": "Ga", "guest": "Zr", "share": 0.2, "nitrogen": 0}, "what": "one periodic stack of amorphous Ga₀.₈Zr₀.₂O₁.₆ and 4H-SiC(0001), with two interfaces", "formula": "Ga32Zr8C120H24O76Si120", "method": "Quenched from the melt with the learned potential PET-MAD, and partly relaxed in r²SCAN with the channel's inner planes held. The barriers use this stack's line-up, HSE06 edges for the channel, and dielectric-dependent PBE0 edges for the vibrating glass. The channel is two mirrored halves, whose backs are capped with hydrogen and face each other across a gap.", "check_against_measurements": {"summary": "Barriers for holes were compared with 18 photoemission values from three groups, mostly of simple oxides on GaN. A change of insulator within one group's values was 0.63 eV off, against 1.03 eV for predicting no change, but among the metal oxides alone it was hardly better than predicting no change. Barriers for electrons failed the same check (1.6 eV off, no better than no change), and oxynitrides, the interface's own dipole and the other properties are unchecked.", "properties": {"barrier for holes": {"bar": "missed, with an error in a change of 0.63 eV, where 0.5 was allowed and predicting no change gives 1.03", "least_change_taken_as_resolved": "0.65 eV"}}, "failed": {"barrier for electrons": "an error in a change of 1.63 eV, against a bar of 0.50 and 1.60 for predicting no change"}}, "known_limit": "Against 12 measured cases on GaN and SiC, ten of this method's conduction edges were within about 0.8 eV, as often high as low. MgO's was about 3 eV too low, and that of an oxide of Al and Ti 1.5 eV too high. So a change in the barrier for electrons between insulators was no better than predicting none.", "caveats": ["By our own rule, a cell is partly crystallised if its cations' strongest Bragg peak is over half a perfect crystal's. Glassy ones have 0.15 to 0.4 of it, and some lie between.", "The hybrid's gaps of these glasses can miss those of real films by about 2 eV either way. Silica's is 9.9 eV against a measured 8.9 (Afanas'ev and Stesmans, 2000), and MgO's barriers on GaN are 2.3 eV for holes and 0.1 for electrons, against a measured 1.2 and 2.8 (Supardan and colleagues, 2019)."], "quench_ps": 13.8, "partly_crystallised": false, "strongest_bragg_peak_of_the_cations": 0.279, "barriers_ev": {"electrons": 0.104, "holes": 1.886}, "r2scan_gap_at_one_k_point_ev": 2.833, "largest_force_left_ev_angstrom": 0.115, "structure_from_learned_potential": {"lattice_angstrom": [[9.228, 5.328, 0.0], [-9.228, 5.328, 0.0], [0.0, 0.0, 45.317]], "sites_fractional": [["Si", 0.9988, 0.5025, 0.6045], ["Si", 0.1669, 0.8356, 0.6047], ["Si", 0.0009, 0.003, 0.6064], ["Si", 0.1622, 0.3335, 0.6048], ["Si", 0.3333, 0.6701, 0.6038], ["Si", 0.3305, 0.168, 0.6049], ["Si", 0.5, 0.5038, 0.6043], ["Si", 0.6642, 0.8301, 0.6048], ["Si", 0.4989, 0.0003, 0.605], ["Si", 0.6658, 0.3347, 0.6053], ["Si", 0.8362, 0.6675, 0.6061], ["Si", 0.8323, 0.1663, 0.6047], ["C", 0.1665, 0.6691, 0.5905], ["C", 0.3337, 0.0023, 0.5914], ["C", 0.1652, 0.1682, 0.5911], ["C", 0.3315, 0.5012, 0.5912], ["C", 0.5003, 0.8349, 0.5905], ["C", 0.4982, 0.3348, 0.5912], ["C", 0.6682, 0.6673, 0.5913], ["C", 0.8324, 0.9987, 0.5917], ["C", 0.6657, 0.1669, 0.5916], ["C", 0.8321, 0.5001, 0.591], ["C", 0.0009, 0.8367, 0.5916], ["C", 0.997, 0.3339, 0.5908], ["Si", 0.1665, 0.6672, 0.5491], ["Si", 0.3334, 0.0004, 0.5494], ["Si", 0.1663, 0.1668, 0.5494], ["Si", 0.3328, 0.4999, 0.5493], ["Si", 0.5001, 0.8337, 0.549], ["Si", 0.4996, 0.3336, 0.5494], ["Si", 0.6673, 0.6668, 0.5494], ["Si", 0.8333, 0.9994, 0.5496], ["Si", 0.6666, 0.1668, 0.5495], ["Si", 0.833, 0.5, 0.5494], ["Si", 0.0, 0.834, 0.5497], ["Si", 0.9991, 0.3333, 0.5492], ["C", 0.1667, 0.5, 0.5354], ["C", 0.3333, 0.8333, 0.5354], ["C", 0.1667, 1.0, 0.5354], ["C", 0.3333, 0.3333, 0.5354], ["C", 0.5, 0.6667, 0.5354], ["C", 0.5, 0.1667, 0.5354], ["C", 0.6667, 0.5, 0.5354], ["C", 0.8333, 0.8333, 0.5354], ["C", 0.6667, 1.0, 0.5354], ["C", 0.8333, 0.3333, 0.5354], ["C", 0.0, 0.6667, 0.5354], ["C", 0.0, 0.1667, 0.5354], ["Si", 0.1667, 0.5, 0.4936], ["Si", 0.3333, 0.8333, 0.4936], ["Si", 0.1667, 1.0, 0.4936], ["Si", 0.3333, 0.3333, 0.4936], ["Si", 0.5, 0.6667, 0.4936], ["Si", 0.5, 0.1667, 0.4936], ["Si", 0.6667, 0.5, 0.4936], ["Si", 0.8333, 0.8333, 0.4936], ["Si", 0.6667, 1.0, 0.4936], ["Si", 0.8333, 0.3333, 0.4936], ["Si", 0.0, 0.6667, 0.4936], ["Si", 0.0, 0.1667, 0.4936], ["C", 0.1667, 0.6667, 0.4797], ["C", 0.3333, 0.0, 0.4797], ["C", 0.1667, 0.1667, 0.4797], ["C", 0.3333, 0.5, 0.4797], ["C", 0.5, 0.8333, 0.4797], ["C", 0.5, 0.3333, 0.4797], ["C", 0.6667, 0.6667, 0.4797], ["C", 0.8333, 0.0, 0.4797], ["C", 0.6667, 0.1667, 0.4797], ["C", 0.8333, 0.5, 0.4797], ["C", 0.0, 0.8333, 0.4797], ["C", 0.0, 0.3333, 0.4797], ["Si", 0.1667, 0.6667, 0.438], ["Si", 0.3333, 0.0, 0.438], ["Si", 0.1667, 0.1667, 0.438], ["Si", 0.3333, 0.5, 0.438], ["Si", 0.5, 0.8333, 0.438], ["Si", 0.5, 0.3333, 0.438], ["Si", 0.6667, 0.6667, 0.438], ["Si", 0.8333, 0.0, 0.438], ["Si", 0.6667, 0.1667, 0.438], ["Si", 0.8333, 0.5, 0.438], ["Si", 0.0, 0.8333, 0.438], ["Si", 0.0, 0.3333, 0.438], ["C", 1.0, 0.5, 0.4243], ["C", 0.1667, 0.8333, 0.4243], ["C", 0.0, 0.0, 0.4243], ["C", 0.1667, 0.3333, 0.4243], ["C", 0.3333, 0.6667, 0.4243], ["C", 0.3333, 0.1667, 0.4243], ["C", 0.5, 0.5, 0.4243], ["C", 0.6667, 0.8333, 0.4243], ["C", 0.5, 1.0, 0.4243], ["C", 0.6667, 0.3333, 0.4243], ["C", 0.8333, 0.6667, 0.4243], ["C", 0.8333, 0.1667, 0.4243], ["Si", 1.0, 0.5, 0.3825], ["Si", 0.1667, 0.8333, 0.3825], ["Si", 0.0, 0.0, 0.3825], ["Si", 0.1667, 0.3333, 0.3825], ["Si", 0.3333, 0.6667, 0.3825], ["Si", 0.3333, 0.1667, 0.3825], ["Si", 0.5, 0.5, 0.3825], ["Si", 0.6667, 0.8333, 0.3825], ["Si", 0.5, 1.0, 0.3825], ["Si", 0.6667, 0.3333, 0.3825], ["Si", 0.8333, 0.6667, 0.3825], ["Si", 0.8333, 0.1667, 0.3825], ["C", 0.1667, 0.6667, 0.3686], ["C", 0.3333, 0.0, 0.3686], ["C", 0.1667, 0.1667, 0.3686], ["C", 0.3333, 0.5, 0.3686], ["C", 0.5, 0.8333, 0.3686], ["C", 0.5, 0.3333, 0.3686], ["C", 0.6667, 0.6667, 0.3686], ["C", 0.8333, 0.0, 0.3686], ["C", 0.6667, 0.1667, 0.3686], ["C", 0.8333, 0.5, 0.3686], ["C", 0.0, 0.8333, 0.3686], ["C", 0.0, 0.3333, 0.3686], ["H", 0.1667, 0.6667, 0.3449], ["H", 0.3333, 0.0, 0.3449], ["H", 0.1667, 0.1667, 0.3449], ["H", 0.3333, 0.5, 0.3449], ["H", 0.5, 0.8333, 0.3449], ["H", 0.5, 0.3333, 0.3449], ["H", 0.6667, 0.6667, 0.3449], ["H", 0.8333, 0.0, 0.3449], ["H", 0.6667, 0.1667, 0.3449], ["H", 0.8333, 0.5, 0.3449], ["H", 0.0, 0.8333, 0.3449], ["H", 0.0, 0.3333, 0.3449], ["Si", 0.0007, 0.5021, 0.0008], ["Si", 0.1693, 0.8375, 0.9995], ["Si", 0.0038, 0.0035, 0.9987], ["Si", 0.1639, 0.3347, 0.9999], ["Si", 0.3316, 0.6672, 0.0004], ["Si", 0.3368, 0.1717, 0.0006], ["Si", 0.502, 0.5047, 0.9992], ["Si", 0.6657, 0.8323, 0.9985], ["Si", 0.497, 0.9991, 0.0012], ["Si", 0.6684, 0.336, 0.0013], ["Si", 0.8325, 0.6692, 0.0003], ["Si", 0.8305, 0.1664, 0.9996], ["C", 0.1664, 0.6693, 0.0139], ["C", 0.3334, 0.0021, 0.0146], ["C", 0.1671, 0.1695, 0.0136], ["C", 0.3319, 0.5005, 0.0134], ["C", 0.4994, 0.8333, 0.0136], ["C", 0.503, 0.338, 0.0138], ["C", 0.6673, 0.6695, 0.0142], ["C", 0.8344, 0.0011, 0.0122], ["C", 0.6653, 0.1665, 0.0138], ["C", 0.8344, 0.5023, 0.0143], ["C", 0.0017, 0.8367, 0.0129], ["C", 0.9966, 0.3329, 0.0139], ["Si", 0.1667, 0.6674, 0.0556], ["Si", 0.3331, 0.0001, 0.0558], ["Si", 0.1665, 0.167, 0.0554], ["Si", 0.3331, 0.5, 0.0553], ["Si", 0.4998, 0.8329, 0.0554], ["Si", 0.5006, 0.3345, 0.0555], ["Si", 0.6667, 0.6672, 0.0554], ["Si", 0.8337, 1.0, 0.0549], ["Si", 0.6665, 0.1666, 0.0558], ["Si", 0.8334, 0.5005, 0.0558], ["Si", 0.0005, 0.8343, 0.0551], ["Si", 0.9992, 0.333, 0.0556], ["C", 0.1667, 0.5, 0.0693], ["C", 0.3333, 0.8333, 0.0693], ["C", 0.1667, 1.0, 0.0693], ["C", 0.3333, 0.3333, 0.0693], ["C", 0.5, 0.6667, 0.0693], ["C", 0.5, 0.1667, 0.0693], ["C", 0.6667, 0.5, 0.0693], ["C", 0.8333, 0.8333, 0.0693], ["C", 0.6667, 1.0, 0.0693], ["C", 0.8333, 0.3333, 0.0693], ["C", 0.0, 0.6667, 0.0693], ["C", 0.0, 0.1667, 0.0693], ["Si", 0.1667, 0.5, 0.1111], ["Si", 0.3333, 0.8333, 0.1111], ["Si", 0.1667, 1.0, 0.1111], ["Si", 0.3333, 0.3333, 0.1111], ["Si", 0.5, 0.6667, 0.1111], ["Si", 0.5, 0.1667, 0.1111], ["Si", 0.6667, 0.5, 0.1111], ["Si", 0.8333, 0.8333, 0.1111], ["Si", 0.6667, 1.0, 0.1111], ["Si", 0.8333, 0.3333, 0.1111], ["Si", 0.0, 0.6667, 0.1111], ["Si", 0.0, 0.1667, 0.1111], ["C", 0.1667, 0.6667, 0.125], ["C", 0.3333, 0.0, 0.125], ["C", 0.1667, 0.1667, 0.125], ["C", 0.3333, 0.5, 0.125], ["C", 0.5, 0.8333, 0.125], ["C", 0.5, 0.3333, 0.125], ["C", 0.6667, 0.6667, 0.125], ["C", 0.8333, 0.0, 0.125], ["C", 0.6667, 0.1667, 0.125], ["C", 0.8333, 0.5, 0.125], ["C", 0.0, 0.8333, 0.125], ["C", 0.0, 0.3333, 0.125], ["Si", 0.1667, 0.6667, 0.1667], ["Si", 0.3333, 0.0, 0.1667], ["Si", 0.1667, 0.1667, 0.1667], ["Si", 0.3333, 0.5, 0.1667], ["Si", 0.5, 0.8333, 0.1667], ["Si", 0.5, 0.3333, 0.1667], ["Si", 0.6667, 0.6667, 0.1667], ["Si", 0.8333, 0.0, 0.1667], ["Si", 0.6667, 0.1667, 0.1667], ["Si", 0.8333, 0.5, 0.1667], ["Si", 0.0, 0.8333, 0.1667], ["Si", 0.0, 0.3333, 0.1667], ["C", 1.0, 0.5, 0.1805], ["C", 0.1667, 0.8333, 0.1805], ["C", 0.0, 0.0, 0.1805], ["C", 0.1667, 0.3333, 0.1805], ["C", 0.3333, 0.6667, 0.1805], ["C", 0.3333, 0.1667, 0.1805], ["C", 0.5, 0.5, 0.1805], ["C", 0.6667, 0.8333, 0.1805], ["C", 0.5, 1.0, 0.1805], ["C", 0.6667, 0.3333, 0.1805], ["C", 0.8333, 0.6667, 0.1805], ["C", 0.8333, 0.1667, 0.1805], ["Si", 1.0, 0.5, 0.2222], ["Si", 0.1667, 0.8333, 0.2222], ["Si", 0.0, 0.0, 0.2222], ["Si", 0.1667, 0.3333, 0.2222], ["Si", 0.3333, 0.6667, 0.2222], ["Si", 0.3333, 0.1667, 0.2222], ["Si", 0.5, 0.5, 0.2222], ["Si", 0.6667, 0.8333, 0.2222], ["Si", 0.5, 1.0, 0.2222], ["Si", 0.6667, 0.3333, 0.2222], ["Si", 0.8333, 0.6667, 0.2222], ["Si", 0.8333, 0.1667, 0.2222], ["C", 0.1667, 0.6667, 0.2362], ["C", 0.3333, 0.0, 0.2362], ["C", 0.1667, 0.1667, 0.2362], ["C", 0.3333, 0.5, 0.2362], ["C", 0.5, 0.8333, 0.2362], ["C", 0.5, 0.3333, 0.2362], ["C", 0.6667, 0.6667, 0.2362], ["C", 0.8333, 0.0, 0.2362], ["C", 0.6667, 0.1667, 0.2362], ["C", 0.8333, 0.5, 0.2362], ["C", 0.0, 0.8333, 0.2362], ["C", 0.0, 0.3333, 0.2362], ["H", 0.1667, 0.6667, 0.2598], ["H", 0.3333, 0.0, 0.2598], ["H", 0.1667, 0.1667, 0.2598], ["H", 0.3333, 0.5, 0.2598], ["H", 0.5, 0.8333, 0.2598], ["H", 0.5, 0.3333, 0.2598], ["H", 0.6667, 0.6667, 0.2598], ["H", 0.8333, 0.0, 0.2598], ["H", 0.6667, 0.1667, 0.2598], ["H", 0.8333, 0.5, 0.2598], ["H", 0.0, 0.8333, 0.2598], ["H", 0.0, 0.3333, 0.2598], ["Ga", 0.859, 0.4621, 0.8286], ["O", 0.4952, 0.7547, 0.7538], ["O", 0.8901, 0.5962, 0.7981], ["O", 0.5026, 0.5072, 0.6411], ["Ga", 0.5003, 0.6609, 0.6691], ["Ga", 0.8499, 0.2043, 0.7736], ["O", 0.8836, 0.0647, 0.8952], ["O", 0.498, 0.0012, 0.9643], ["Zr", 0.4098, 0.1612, 0.7717], ["O", 0.3307, 0.1736, 0.6417], ["O", 0.3085, 0.9946, 0.9162], ["O", 0.3147, 0.5758, 0.8611], ["O", 0.7928, 0.0363, 0.6915], ["O", 0.0234, 0.3555, 0.9134], ["Ga", 0.8422, 0.5138, 0.9479], ["O", 0.1414, 0.3357, 0.9639], ["O", 0.0189, 0.8445, 0.6898], ["O", 0.1362, 0.1681, 0.6908], ["O", 0.014, 0.0231, 0.6427], ["Ga", 0.9781, 0.1408, 0.8622], ["O", 0.5861, 0.3375, 0.7991], ["O", 0.0005, 0.5036, 0.9641], ["O", 0.8483, 0.5113, 0.9084], ["O", 0.7371, 0.5935, 0.7454], ["Zr", 0.4962, 0.3434, 0.8377], ["O", 0.8874, 0.5716, 0.7006], ["O", 0.9907, 0.9321, 0.7932], ["Ga", 0.4508, 0.1377, 0.8912], ["O", 0.1725, 0.8418, 0.6412], ["Ga", 0.5634, 0.4914, 0.7247], ["Ga", 0.3276, 0.709, 0.8858], ["O", 0.6877, 0.336, 0.9643], ["O", 0.1728, 0.5661, 0.7439], ["O", 0.555, 0.3104, 0.7444], ["O", 0.0163, 0.5414, 0.8544], ["O", 0.5071, 0.5189, 0.9639], ["Ga", 0.1569, 0.0174, 0.6698], ["O", 0.6994, 0.025, 0.7602], ["O", 0.0261, 0.3536, 0.6893], ["O", 0.3217, 0.6679, 0.9638], ["O", 0.2681, 0.4955, 0.7961], ["O", 0.8311, 0.6603, 0.9646], ["Zr", 0.9812, 0.1604, 0.932], ["Ga", 0.9947, 0.6794, 0.6658], ["Ga", 0.7831, 0.61, 0.8814], ["O", 0.383, 0.9645, 0.75], ["O", 0.3318, 0.4988, 0.917], ["Ga", 0.4, 0.625, 0.8254], ["O", 0.8491, 0.6682, 0.6413], ["O", 0.4433, 0.3132, 0.8849], ["O", 0.4632, 0.3561, 0.6943], ["O", 0.3204, 0.5178, 0.6848], ["O", 0.439, 0.1163, 0.851], ["O", 0.4912, 0.5182, 0.8301], ["Ga", 0.0966, 0.755, 0.8527], ["O", 0.1773, 0.2714, 0.8581], ["Ga", 0.3355, 0.8537, 0.9388], ["Ga", 0.2051, 0.0506, 0.9409], ["Ga", 0.4994, 0.9133, 0.7752], ["O", 0.867, 0.896, 0.7347], ["Zr", 0.1581, 0.2818, 0.809], ["O", 0.1629, 0.6675, 0.6845], ["O", 0.6523, 0.3304, 0.6412], ["O", 0.504, 0.8432, 0.6871], ["O", 0.95, 0.1684, 0.8251], ["O", 0.6478, 0.8207, 0.6414], ["O", 0.021, 0.0182, 0.9618], ["O", 0.167, 0.1737, 0.9164], ["O", 0.335, 0.6735, 0.6404], ["Ga", 0.6492, 0.1598, 0.9446], ["Ga", 0.501, 0.338, 0.6568], ["O", 0.6232, 0.1732, 0.907], ["Ga", 0.6583, 0.9868, 0.6609], ["Ga", 0.2215, 0.9215, 0.728], ["Ga", 0.2839, 0.3466, 0.7024], ["O", 0.8278, 0.323, 0.801], ["O", 0.0113, 0.5175, 0.6405], ["Ga", 0.0208, 0.0282, 0.759], ["O", 0.8165, 0.1593, 0.9622], ["O", 0.0272, 0.2043, 0.7696], ["Ga", 0.291, 0.3418, 0.893], ["O", 0.6621, 0.6482, 0.9027], ["O", 0.3045, 0.2201, 0.8047], ["Zr", 0.6746, 0.8782, 0.7237], ["O", 0.3451, 0.1781, 0.9654], ["O", 0.6184, 0.676, 0.7029], ["O", 0.1858, 0.8543, 0.9632], ["O", 0.8544, 0.3451, 0.7454], ["Ga", 0.1814, 0.5024, 0.94], ["O", 0.4577, 0.8086, 0.9157], ["O", 0.1754, 0.8298, 0.8158], ["Ga", 0.9795, 0.1729, 0.6697], ["Ga", 0.8943, 0.7358, 0.7214], ["Zr", 0.5408, 0.666, 0.932], ["Ga", 0.38, 0.9401, 0.8301], ["Ga", 0.1658, 0.5059, 0.6616], ["O", 0.1687, 0.6417, 0.9133], ["Ga", 0.0017, 0.496, 0.8939], ["O", 0.8256, 0.1504, 0.6412], ["O", 0.4986, 0.9904, 0.6418], ["O", 0.4863, 0.0564, 0.798], ["Zr", 0.7437, 0.4276, 0.7691], ["O", 0.7157, 0.4579, 0.8529], ["O", 0.2999, 0.9825, 0.6902], ["Ga", 0.3322, 0.5705, 0.757], ["O", 0.1438, 0.3345, 0.6406], ["O", 0.0552, 0.7699, 0.747], ["O", 0.2099, 0.0782, 0.7467], ["O", 0.4494, 0.8116, 0.8136], ["Ga", 0.0284, 0.7868, 0.7885], ["O", 0.2873, 0.8343, 0.8655], ["O", 0.3721, 0.4354, 0.7396], ["Ga", 0.3316, 0.8433, 0.6698], ["O", 0.6583, 0.8238, 0.9629], ["O", 0.9506, 0.7664, 0.869], ["Zr", 0.0124, 0.4906, 0.7173]]}, "structure_after_r2scan": {"lattice_angstrom": [[9.228, 5.328, 0.0], [-9.228, 5.328, 0.0], [0.0, 0.0, 45.317]], "sites_fractional": [["Si", 0.9988, 0.5008, 0.6044], ["Si", 0.1668, 0.834, 0.6044], ["Si", 0.0007, 0.0012, 0.6061], ["Si", 0.1623, 0.3319, 0.6045], ["Si", 0.3332, 0.6683, 0.6036], ["Si", 0.3303, 0.1661, 0.6046], ["Si", 0.5, 0.5022, 0.6042], ["Si", 0.6642, 0.8285, 0.6045], ["Si", 0.4989, 0.9986, 0.6049], ["Si", 0.6662, 0.3331, 0.6052], ["Si", 0.8362, 0.666, 0.606], ["Si", 0.8322, 0.1646, 0.6047], ["C", 0.1664, 0.6676, 0.5904], ["C", 0.3337, 0.0008, 0.5913], ["C", 0.1653, 0.1668, 0.591], ["C", 0.3317, 0.4998, 0.5912], ["C", 0.5002, 0.8334, 0.5904], ["C", 0.4982, 0.3334, 0.5912], ["C", 0.6682, 0.6658, 0.5912], ["C", 0.8324, 0.9974, 0.5917], ["C", 0.6658, 0.1656, 0.5916], ["C", 0.8322, 0.4987, 0.591], ["C", 0.0006, 0.8351, 0.5914], ["C", 0.9969, 0.3324, 0.5908], ["Si", 0.1665, 0.6669, 0.549], ["Si", 0.3334, 0.0001, 0.5493], ["Si", 0.1663, 0.1665, 0.5493], ["Si", 0.3328, 0.4997, 0.5493], ["Si", 0.5, 0.8334, 0.549], ["Si", 0.4996, 0.3334, 0.5494], ["Si", 0.6674, 0.6666, 0.5494], ["Si", 0.8333, 0.9991, 0.5496], ["Si", 0.6666, 0.1665, 0.5495], ["Si", 0.8331, 0.4996, 0.5494], ["Si", 1.0, 0.8337, 0.5496], ["Si", 0.9989, 0.333, 0.5492], ["C", 0.1667, 0.5, 0.5354], ["C", 0.3333, 0.8333, 0.5354], ["C", 0.1667, 1.0, 0.5354], ["C", 0.3333, 0.3333, 0.5354], ["C", 0.5, 0.6667, 0.5354], ["C", 0.5, 0.1667, 0.5354], ["C", 0.6667, 0.5, 0.5354], ["C", 0.8333, 0.8333, 0.5354], ["C", 0.6667, 1.0, 0.5354], ["C", 0.8333, 0.3333, 0.5354], ["C", 0.0, 0.6667, 0.5354], ["C", 0.0, 0.1667, 0.5354], ["Si", 0.1667, 0.5, 0.4936], ["Si", 0.3333, 0.8333, 0.4936], ["Si", 0.1667, 1.0, 0.4936], ["Si", 0.3333, 0.3333, 0.4936], ["Si", 0.5, 0.6667, 0.4936], ["Si", 0.5, 0.1667, 0.4936], ["Si", 0.6667, 0.5, 0.4936], ["Si", 0.8333, 0.8333, 0.4936], ["Si", 0.6667, 1.0, 0.4936], ["Si", 0.8333, 0.3333, 0.4936], ["Si", 0.0, 0.6667, 0.4936], ["Si", 0.0, 0.1667, 0.4936], ["C", 0.1667, 0.6667, 0.4797], ["C", 0.3333, 0.0, 0.4797], ["C", 0.1667, 0.1667, 0.4797], ["C", 0.3333, 0.5, 0.4797], ["C", 0.5, 0.8333, 0.4797], ["C", 0.5, 0.3333, 0.4797], ["C", 0.6667, 0.6667, 0.4797], ["C", 0.8333, 0.0, 0.4797], ["C", 0.6667, 0.1667, 0.4797], ["C", 0.8333, 0.5, 0.4797], ["C", 0.0, 0.8333, 0.4797], ["C", 0.0, 0.3333, 0.4797], ["Si", 0.1667, 0.6667, 0.438], ["Si", 0.3333, 0.0, 0.438], ["Si", 0.1667, 0.1667, 0.438], ["Si", 0.3333, 0.5, 0.438], ["Si", 0.5, 0.8333, 0.438], ["Si", 0.5, 0.3333, 0.438], ["Si", 0.6667, 0.6667, 0.438], ["Si", 0.8333, 0.0, 0.438], ["Si", 0.6667, 0.1667, 0.438], ["Si", 0.8333, 0.5, 0.438], ["Si", 0.0, 0.8333, 0.438], ["Si", 0.0, 0.3333, 0.438], ["C", 1.0, 0.5, 0.4243], ["C", 0.1667, 0.8333, 0.4243], ["C", 0.0, 0.0, 0.4243], ["C", 0.1667, 0.3333, 0.4243], ["C", 0.3333, 0.6667, 0.4243], ["C", 0.3333, 0.1667, 0.4243], ["C", 0.5, 0.5, 0.4243], ["C", 0.6667, 0.8333, 0.4243], ["C", 0.5, 1.0, 0.4243], ["C", 0.6667, 0.3333, 0.4243], ["C", 0.8333, 0.6667, 0.4243], ["C", 0.8333, 0.1667, 0.4243], ["Si", 1.0, 0.5, 0.3825], ["Si", 0.1667, 0.8333, 0.3825], ["Si", 0.0, 0.0, 0.3825], ["Si", 0.1667, 0.3333, 0.3825], ["Si", 0.3333, 0.6667, 0.3825], ["Si", 0.3333, 0.1667, 0.3825], ["Si", 0.5, 0.5, 0.3825], ["Si", 0.6667, 0.8333, 0.3825], ["Si", 0.5, 1.0, 0.3825], ["Si", 0.6667, 0.3333, 0.3825], ["Si", 0.8333, 0.6667, 0.3825], ["Si", 0.8333, 0.1667, 0.3825], ["C", 0.1667, 0.6667, 0.3686], ["C", 0.3333, 0.0, 0.3686], ["C", 0.1667, 0.1667, 0.3686], ["C", 0.3333, 0.5, 0.3686], ["C", 0.5, 0.8333, 0.3686], ["C", 0.5, 0.3333, 0.3686], ["C", 0.6667, 0.6667, 0.3686], ["C", 0.8333, 0.0, 0.3686], ["C", 0.6667, 0.1667, 0.3686], ["C", 0.8333, 0.5, 0.3686], ["C", 0.0, 0.8333, 0.3686], ["C", 0.0, 0.3333, 0.3686], ["H", 0.1667, 0.6667, 0.3449], ["H", 0.3333, 0.0, 0.3449], ["H", 0.1667, 0.1667, 0.3449], ["H", 0.3333, 0.5, 0.3449], ["H", 0.5, 0.8333, 0.3449], ["H", 0.5, 0.3333, 0.3449], ["H", 0.6667, 0.6667, 0.3449], ["H", 0.8333, 0.0, 0.3449], ["H", 0.6667, 0.1667, 0.3449], ["H", 0.8333, 0.5, 0.3449], ["H", 0.0, 0.8333, 0.3449], ["H", 0.0, 0.3333, 0.3449], ["Si", 0.001, 0.5, 0.0007], ["Si", 0.1696, 0.8355, 0.9995], ["Si", 0.0038, 0.0011, 0.9991], ["Si", 0.1644, 0.3323, 0.0], ["Si", 0.3316, 0.6651, 0.0003], ["Si", 0.337, 0.1696, 0.0005], ["Si", 0.502, 0.5023, 0.9995], ["Si", 0.6658, 0.8303, 0.9984], ["Si", 0.4975, 0.9974, 0.0013], ["Si", 0.6682, 0.3338, 0.0011], ["Si", 0.8327, 0.667, 0.0], ["Si", 0.8314, 0.1647, 0.9998], ["C", 0.1668, 0.6675, 0.0138], ["C", 0.3338, 0.0005, 0.0145], ["C", 0.1676, 0.1678, 0.0137], ["C", 0.3323, 0.4988, 0.0133], ["C", 0.4996, 0.8316, 0.0135], ["C", 0.503, 0.336, 0.0137], ["C", 0.6678, 0.6678, 0.0141], ["C", 0.8343, 0.9992, 0.0123], ["C", 0.6658, 0.165, 0.0137], ["C", 0.8344, 0.5003, 0.0142], ["C", 0.0016, 0.8342, 0.0128], ["C", 0.9975, 0.3316, 0.0138], ["Si", 0.1667, 0.667, 0.0555], ["Si", 0.3331, 0.9997, 0.0557], ["Si", 0.1666, 0.1668, 0.0553], ["Si", 0.3331, 0.4996, 0.0552], ["Si", 0.4997, 0.8325, 0.0554], ["Si", 0.5007, 0.3341, 0.0555], ["Si", 0.6668, 0.667, 0.0553], ["Si", 0.8337, 0.9996, 0.0549], ["Si", 0.6665, 0.1663, 0.0557], ["Si", 0.8334, 0.5001, 0.0557], ["Si", 0.0004, 0.8337, 0.0551], ["Si", 0.9992, 0.3327, 0.0555], ["C", 0.1667, 0.5, 0.0693], ["C", 0.3333, 0.8333, 0.0693], ["C", 0.1667, 1.0, 0.0693], ["C", 0.3333, 0.3333, 0.0693], ["C", 0.5, 0.6667, 0.0693], ["C", 0.5, 0.1667, 0.0693], ["C", 0.6667, 0.5, 0.0693], ["C", 0.8333, 0.8333, 0.0693], ["C", 0.6667, 1.0, 0.0693], ["C", 0.8333, 0.3333, 0.0693], ["C", 0.0, 0.6667, 0.0693], ["C", 0.0, 0.1667, 0.0693], ["Si", 0.1667, 0.5, 0.1111], ["Si", 0.3333, 0.8333, 0.1111], ["Si", 0.1667, 1.0, 0.1111], ["Si", 0.3333, 0.3333, 0.1111], ["Si", 0.5, 0.6667, 0.1111], ["Si", 0.5, 0.1667, 0.1111], ["Si", 0.6667, 0.5, 0.1111], ["Si", 0.8333, 0.8333, 0.1111], ["Si", 0.6667, 1.0, 0.1111], ["Si", 0.8333, 0.3333, 0.1111], ["Si", 0.0, 0.6667, 0.1111], ["Si", 0.0, 0.1667, 0.1111], ["C", 0.1667, 0.6667, 0.125], ["C", 0.3333, 0.0, 0.125], ["C", 0.1667, 0.1667, 0.125], ["C", 0.3333, 0.5, 0.125], ["C", 0.5, 0.8333, 0.125], ["C", 0.5, 0.3333, 0.125], ["C", 0.6667, 0.6667, 0.125], ["C", 0.8333, 0.0, 0.125], ["C", 0.6667, 0.1667, 0.125], ["C", 0.8333, 0.5, 0.125], ["C", 0.0, 0.8333, 0.125], ["C", 0.0, 0.3333, 0.125], ["Si", 0.1667, 0.6667, 0.1667], ["Si", 0.3333, 0.0, 0.1667], ["Si", 0.1667, 0.1667, 0.1667], ["Si", 0.3333, 0.5, 0.1667], ["Si", 0.5, 0.8333, 0.1667], ["Si", 0.5, 0.3333, 0.1667], ["Si", 0.6667, 0.6667, 0.1667], ["Si", 0.8333, 0.0, 0.1667], ["Si", 0.6667, 0.1667, 0.1667], ["Si", 0.8333, 0.5, 0.1667], ["Si", 0.0, 0.8333, 0.1667], ["Si", 0.0, 0.3333, 0.1667], ["C", 1.0, 0.5, 0.1805], ["C", 0.1667, 0.8333, 0.1805], ["C", 0.0, 0.0, 0.1805], ["C", 0.1667, 0.3333, 0.1805], ["C", 0.3333, 0.6667, 0.1805], ["C", 0.3333, 0.1667, 0.1805], ["C", 0.5, 0.5, 0.1805], ["C", 0.6667, 0.8333, 0.1805], ["C", 0.5, 1.0, 0.1805], ["C", 0.6667, 0.3333, 0.1805], ["C", 0.8333, 0.6667, 0.1805], ["C", 0.8333, 0.1667, 0.1805], ["Si", 1.0, 0.5, 0.2222], ["Si", 0.1667, 0.8333, 0.2222], ["Si", 0.0, 0.0, 0.2222], ["Si", 0.1667, 0.3333, 0.2222], ["Si", 0.3333, 0.6667, 0.2222], ["Si", 0.3333, 0.1667, 0.2222], ["Si", 0.5, 0.5, 0.2222], ["Si", 0.6667, 0.8333, 0.2222], ["Si", 0.5, 1.0, 0.2222], ["Si", 0.6667, 0.3333, 0.2222], ["Si", 0.8333, 0.6667, 0.2222], ["Si", 0.8333, 0.1667, 0.2222], ["C", 0.1667, 0.6667, 0.2362], ["C", 0.3333, 0.0, 0.2362], ["C", 0.1667, 0.1667, 0.2362], ["C", 0.3333, 0.5, 0.2362], ["C", 0.5, 0.8333, 0.2362], ["C", 0.5, 0.3333, 0.2362], ["C", 0.6667, 0.6667, 0.2362], ["C", 0.8333, 0.0, 0.2362], ["C", 0.6667, 0.1667, 0.2362], ["C", 0.8333, 0.5, 0.2362], ["C", 0.0, 0.8333, 0.2362], ["C", 0.0, 0.3333, 0.2362], ["H", 0.1667, 0.6667, 0.2598], ["H", 0.3333, 0.0, 0.2598], ["H", 0.1667, 0.1667, 0.2598], ["H", 0.3333, 0.5, 0.2598], ["H", 0.5, 0.8333, 0.2598], ["H", 0.5, 0.3333, 0.2598], ["H", 0.6667, 0.6667, 0.2598], ["H", 0.8333, 0.0, 0.2598], ["H", 0.6667, 0.1667, 0.2598], ["H", 0.8333, 0.5, 0.2598], ["H", 0.0, 0.8333, 0.2598], ["H", 0.0, 0.3333, 0.2598], ["Ga", 0.8576, 0.4479, 0.8281], ["O", 0.4923, 0.7446, 0.7529], ["O", 0.8892, 0.5824, 0.7976], ["O", 0.5028, 0.5038, 0.641], ["Ga", 0.5012, 0.6556, 0.6687], ["Ga", 0.8493, 0.1943, 0.7726], ["O", 0.8855, 0.0554, 0.8958], ["O", 0.5003, 0.9984, 0.9643], ["Zr", 0.4058, 0.1487, 0.7713], ["O", 0.3303, 0.1701, 0.6415], ["O", 0.3133, 0.9877, 0.9162], ["O", 0.32, 0.5688, 0.8612], ["O", 0.7941, 0.0285, 0.6912], ["O", 0.0244, 0.345, 0.9134], ["Ga", 0.8433, 0.5102, 0.9479], ["O", 0.143, 0.331, 0.9638], ["O", 0.0216, 0.8392, 0.6901], ["O", 0.1373, 0.1625, 0.6902], ["O", 0.0136, 0.0185, 0.6426], ["Ga", 0.9807, 0.1319, 0.8629], ["O", 0.5846, 0.3235, 0.7988], ["O", 0.0011, 0.5009, 0.964], ["O", 0.8488, 0.5014, 0.9083], ["O", 0.736, 0.582, 0.7452], ["Zr", 0.4961, 0.3305, 0.8376], ["O", 0.8857, 0.564, 0.6997], ["O", 0.9915, 0.9191, 0.7927], ["Ga", 0.455, 0.1284, 0.891], ["O", 0.1715, 0.8386, 0.6411], ["Ga", 0.5626, 0.4824, 0.7245], ["Ga", 0.3286, 0.6998, 0.8859], ["O", 0.6879, 0.3329, 0.964], ["O", 0.1684, 0.5518, 0.7439], ["O", 0.5516, 0.2987, 0.7441], ["O", 0.0151, 0.5247, 0.854], ["O", 0.508, 0.5141, 0.964], ["Ga", 0.1577, 0.0117, 0.6692], ["O", 0.6969, 0.0157, 0.7593], ["O", 0.0257, 0.3471, 0.689], ["O", 0.3215, 0.6637, 0.9635], ["O", 0.2679, 0.4837, 0.7959], ["O", 0.8321, 0.657, 0.9641], ["Zr", 0.9816, 0.1515, 0.9327], ["Ga", 0.9944, 0.6744, 0.6653], ["Ga", 0.7817, 0.5966, 0.8811], ["O", 0.3781, 0.952, 0.7495], ["O", 0.3344, 0.4911, 0.9172], ["Ga", 0.4014, 0.6134, 0.8251], ["O", 0.8495, 0.6662, 0.6413], ["O", 0.4435, 0.301, 0.8847], ["O", 0.4636, 0.3507, 0.6939], ["O", 0.3209, 0.5118, 0.6843], ["O", 0.4432, 0.1041, 0.8509], ["O", 0.4907, 0.5047, 0.8295], ["Ga", 0.0958, 0.7389, 0.8519], ["O", 0.1788, 0.262, 0.8587], ["Ga", 0.3407, 0.8493, 0.9392], ["Ga", 0.2077, 0.0415, 0.9412], ["Ga", 0.4961, 0.9016, 0.7745], ["O", 0.8644, 0.8849, 0.7346], ["Zr", 0.1578, 0.2701, 0.8092], ["O", 0.1638, 0.6628, 0.6845], ["O", 0.653, 0.3279, 0.6411], ["O", 0.505, 0.8372, 0.6868], ["O", 0.9516, 0.1566, 0.8257], ["O", 0.6481, 0.8178, 0.6412], ["O", 0.0202, 0.0125, 0.9622], ["O", 0.1684, 0.1645, 0.9168], ["O", 0.334, 0.6705, 0.6404], ["Ga", 0.6523, 0.1571, 0.9449], ["Ga", 0.5009, 0.3338, 0.6562], ["O", 0.6275, 0.166, 0.907], ["Ga", 0.6589, 0.9829, 0.6608], ["Ga", 0.2183, 0.9108, 0.7269], ["Ga", 0.2842, 0.3408, 0.702], ["O", 0.8254, 0.3091, 0.8004], ["O", 0.0115, 0.514, 0.6405], ["Ga", 0.0191, 0.0163, 0.7588], ["O", 0.8182, 0.1565, 0.9623], ["O", 0.0257, 0.1924, 0.7697], ["Ga", 0.2932, 0.3319, 0.8937], ["O", 0.6627, 0.6369, 0.9025], ["O", 0.3026, 0.2068, 0.8049], ["Zr", 0.6736, 0.8697, 0.7232], ["O", 0.3458, 0.1736, 0.9652], ["O", 0.6186, 0.668, 0.7026], ["O", 0.1874, 0.8512, 0.9629], ["O", 0.852, 0.3353, 0.7446], ["Ga", 0.1829, 0.4955, 0.9399], ["O", 0.4591, 0.8004, 0.9156], ["O", 0.1747, 0.8143, 0.8152], ["Ga", 0.9804, 0.1674, 0.6691], ["Ga", 0.8926, 0.7259, 0.721], ["Zr", 0.5446, 0.6598, 0.9322], ["Ga", 0.3797, 0.9272, 0.8298], ["Ga", 0.1661, 0.5017, 0.6614], ["O", 0.1678, 0.6298, 0.9126], ["Ga", 0.0008, 0.4837, 0.8938], ["O", 0.8254, 0.1471, 0.6413], ["O", 0.4985, 0.9867, 0.6417], ["O", 0.4821, 0.0433, 0.7974], ["Zr", 0.7406, 0.4149, 0.7687], ["O", 0.7151, 0.4455, 0.8524], ["O", 0.3012, 0.977, 0.6897], ["Ga", 0.3297, 0.5603, 0.7569], ["O", 0.144, 0.3317, 0.6404], ["O", 0.0531, 0.758, 0.7464], ["O", 0.2075, 0.0677, 0.7462], ["O", 0.4486, 0.7991, 0.8128], ["Ga", 0.0278, 0.773, 0.788], ["O", 0.2857, 0.8218, 0.8651], ["O", 0.372, 0.4274, 0.7392], ["Ga", 0.3326, 0.8383, 0.6691], ["O", 0.659, 0.8206, 0.9627], ["O", 0.9489, 0.7499, 0.8678], ["Zr", 0.0109, 0.4832, 0.7167]]}, "definitions": "The barrier for holes is the channel's valence edge less the insulator's, and that for electrons is the insulator's conduction edge less the channel's. By our own rule, the glass's valence edge passes over one filled level for every 20 anions, which in oxides usually puts it 0.2 to 0.7 eV under the highest, and with nitrogen can put it further. Its conduction edge passes over up to as many empty levels that are spread over fewer than ten atoms.", "run_times": ["r²SCAN and HSE06 on the channel's crystal (8 atoms): 8 s on 16 vCPUs (Intel Xeon).", "melt, quench and vibrations of the glass with PET-MAD, 6 runs (117 atoms): 2,547 to 2,969 s each on 4 vCPUs (AMD EPYC).", "r²SCAN relaxation of the glass in the DFT code, 6 runs (117 atoms): 190 to 483 s each on 16 vCPUs (AMD EPYC, Intel Xeon).", "levels of the glass in the DFT code, once with HSE06 and twice with dielectric-dependent PBE0, 6 runs (117 atoms): 322 to 690 s each on 16 vCPUs (AMD EPYC, Intel Xeon).", "melt and quench of the insulator on the channel with PET-MAD, 10 runs (284 atoms): 538 to 1,814 s each on 16 vCPUs (AMD EPYC, Intel Xeon).", "r²SCAN relaxation of the stack in the DFT code, 10 runs (380 atoms): 202 to 632 s each on 16 vCPUs (Intel Xeon)."]}